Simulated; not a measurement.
{"formula": "ZrSb", "space_group": "P2_13", "property": "electron–phonon coupling and superconductivity", "method": {"name": "Harmonic phonons and their coupling to the electrons by linear response in r²SCAN, without spin–orbit coupling, and then the isotropic Eliashberg equations, with an assumed μ* of 0.13, the conventional value (arXiv:cond-mat/9604124), which we take at the phonons' root mean square energy", "program": "dft", "known_error": "In our tests on 39 superconductors it gave 0.3 to 5.5 times the measured transition temperature, and typically 1.3 times, on 20 its λ was typically 1.5 times the value inferred from experiment, and a few metals that hardly superconduct, or don't, got transitions of up to 12 K."}, "notes": ["The mesh of phonons stands for a supercell 11 Å wide. The electrons' smearing of 0.4 eV, with which the phonons were calculated, can hide a weak charge-density wave. For the sums over the Fermi surface, the phonons and their coupling were interpolated onto a much denser mesh.", "A transition temperature of zero means that none was found down to 0.1 K.", "The remaining notes are on the crystal's structure and ground state.", "A real form can lie above another if it is made at high pressure or temperature. DFT can also misrank two forms, as r²SCAN puts rutile above anatase, and hcp Co above bcc."], "caution": "Some of these results are doubtful; see the notes after them.", "structure": {"cell": {"a": 5.674}, "sites": [["Zr", "4a", 0.1064, 0.1064, 0.1064], ["Sb", "4a", 0.4073, 0.4073, 0.4073]], "relaxed_in": "r²SCAN", "starting_structure": "a calculated one from the Materials Project"}, "values": {"electron_phonon_coupling_lambda": 0.29, "lambda_by_the_element_that_moves": {"Zr": 0.15, "Sb": 0.14}, "three_lowest_branches_share_of_lambda_percent": 18, "most_strongly_coupled_share_of_the_zone_that_gives_half_of_lambda_percent": 43, "superconducting_temperature_K": 0.0, "superconducting_temperature_at_other_mu_star_K": {"0.10": 0, "0.16": 0}, "superconducting_temperature_anisotropic_K": 0.0, "sommerfeld_coefficient_with_phonon_enhancement_mJ_per_K2_per_mol_of_formula_units": 2.7, "states_of_both_spins_at_fermi_level_per_eV_per_atom": 0.44, "plasma_energy_eV": 3.8, "root_mean_square_fermi_speed_1e6_m_per_s": 0.54, "coupling_weighted_logarithmic_mean_phonon_energy_meV": 16, "coupling_weighted_root_mean_square_phonon_energy_meV": 18, "lambda_times_mean_square_phonon_energy_meV2": 95, "phonon_energy_below_which_half_of_lambda_lies_meV": 17, "highest_phonon_energy_meV": 26}, "ground_state": {"method": "r²SCAN", "program": "dft", "energy_above_hull_meV_per_atom": 9, "magnetic_order": "none"}, "notes_on_the_results": {"notes": ["With an eighth of the points on the mesh for the Fermi surface, λ comes out 1% lower. The full mesh's density of states is within 3% of the converged one. The phonons' own mesh wasn't refined.", "The remaining notes are on the crystal's structure and ground state.", "The crystal lies 9 meV per atom above another structure of this formula, one from the Materials Project in space group Cmcm."]}, "run_times": {"this_property": ["r²SCAN single point, 2 runs (8 atoms): 7 s (432 k-points) and 8 s (54 k-points) on 4 vCPUs.", "r²SCAN relaxation (8 atoms, 250 k-points, 2 steps): 14 s on 4 vCPUs (Intel Xeon 6975P-C).", "r²SCAN DFPT electron–phonon coupling with its ground state, Boltzmann resistivity and Eliashberg equations (8 atoms, 6×6×6 k-mesh, 2×2×2 q-mesh, 16×16×16 fine k- and q-mesh): 13 min on 60 vCPUs (Intel Xeon).", "Together these used 13 vCPU-hours."]}}